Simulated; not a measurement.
{"formula": "Ag3NSeO3", "space_group": "R3c", "property": "second-order optical susceptibility", "method": {"name": "r²SCAN perturbation theory to third order, for the electrons at low frequency with the ions held", "program": "The DFT code, with our own scripts for the figures over directions", "known_error": "In our tests on CdTe, ZnGeP₂, GaAs and ZnO, whose gaps in r²SCAN are under 1.5 eV, the largest entries were 1.2, 1.2, 1.35 and 3.2 times those measured with infrared light (ZnO's by Zu et al., arXiv:2304.14532), and a smaller entry was far rougher."}, "notes": ["The response has local fields but no excitons, and keeps r²SCAN's own gap, which is about 0.9 eV on its k-mesh, though a mesh can miss the band edges.", "d is half of χ⁽²⁾, in Voigt's notation with x along a and z along c. Symmetry, and Kleinman's at low frequency, gives the entries that aren't listed, and all change sign in the inverted crystal.", "A powder's d is Kurtz and Perry's root mean square over orientations, which ignores phase matching. The largest d is a size, without its sign.", "The remaining notes are on the crystal's structure and ground state.", "r²SCAN puts Cu's and Ag's filled d levels too high, so such a compound's gap is typically 0.8 to 1.5 eV too narrow, and can close."], "values": {"powder_d_pm_per_V": 11.6, "largest_d_with_pump_and_harmonic_polarised_alike_pm_per_V": 17.2, "light_polarised_for_that_d": "at θ = 71° from z and φ = 30° from x", "d_pm_per_V": {"d22": 14.3, "d31": -5.82, "d33": -3.08}, "refractive_indices_for_light_polarised": {"across c": 2.256, "along c": 2.28}, "miller_ratio_pm_per_V": 0.166}, "structure": {"cell": {"a": 8.462, "c": 11.555}, "sites": [["Ag", "18b", 0.0609, 0.2614, 0], ["N", "6a", 0, 0, 0.068], ["Se", "6a", 0, 0, 0.2174], ["O", "18b", 0.0733, 0.2086, 0.2726]], "relaxed_in": "r²SCAN", "starting_structure": "a measured one from the Crystallography Open Database"}, "ground_state": {"method": "r²SCAN", "program": "dft", "energy_above_hull_meV_per_atom": 327, "magnetic_order": "none"}, "notes_on_the_results": {"notes": ["Miller's ratio is the powder's d over the cube of the mean linear susceptibility. The run bounds its own numerical error at 0.02 pm/V in an entry of d."]}, "run_times": {"this_property": ["r²SCAN DFPT Raman tensors and χ⁽²⁾ with their ground state (16 atoms, 4×4×4 k-mesh, 6×6×6 k-mesh for the density and further k-points of its own for the field's response): 4.6 min on 16 vCPUs (AMD EPYC)."]}}